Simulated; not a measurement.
{"formula": "Zr2V2FeCo", "space_group": "Amm2", "property": "altermagnetism and spin splitting", "method": {"name": "r²SCAN", "program": "dft", "known_error": "Its classing of a given order agreed with a second analysis for all 137 antiferromagnets in our tests, so it is as sure as the calculated order and structure."}, "notes": ["The remaining notes are on the crystal's structure and ground state.", "r²SCAN puts the magnetic metals Cr, Fe and Co too low in energy beside many of their compounds, so one that has been made can seem unstable, most of all where that element is among its competing phases.", "r²SCAN can give a metal moments that are too large, or that the real one lacks, and can choose the wrong order."], "structure": {"cell": {"a": 8.166, "b": 5.189, "c": 8.801}, "sites": [["Zr", "4c", 0.1994, 0, 0], ["Zr", "4c", 0.3162, 0, 0.3334], ["V", "2a", 0, 0, 0.493], ["V", "2b", 0.5, 0, 0.8243], ["V", "4d", 0, 0.2493, 0.251], ["Fe", "4c", 0.2572, 0, 0.6642], ["Co", "4e", 0.5, 0.2475, 0.0733]], "relaxed_in": "r²SCAN", "starting_structure": "a calculated one, made by putting other elements into a structure from the Materials Project or the Crystallography Open Database and relaxing it with the learned potential PET-OMat"}, "values": {"is_altermagnet": false, "largest_spin_moment_within_a_sphere_μB": 2.37, "best_other_order_less_best_altermagnet_meV_per_magnetic_atom": -57}, "ground_state": {"method": "r²SCAN", "program": "dft", "energy_above_hull_meV_per_atom": 52, "magnetic_order": "antiferromagnetic"}, "notes_on_the_results": {"notes": ["In the calculated order, spins are opposed in all of the Fe–V2 pairs at 2.43 Å and in all of the V1–V3 pairs at 2.49 Å. An element's sites are numbered as they come in the structure. The real crystal's pattern can be another.", "It isn't an altermagnet, since a translation takes one spin's atoms to the other's, which makes the two spins' bands the same at every k-point. Of the orders that were searched, the best altermagnet lies 57 meV per V or Fe or Co atom higher. That compares the best order of each sort on the structure and k-points of the search's rougher runs, and so leaves out what each gains by relaxing."]}}